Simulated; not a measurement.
{"formula": "BaIn4Te7", "space_group": "Pmn2_1", "property": "spin–orbit splittings at the band edges", "method": {"name": "r²SCAN with spin–orbit coupling", "program": "dft", "known_error": "In our tests on 11 semiconductors with no atom heavier than tellurium, r²SCAN's split-off energies were typically 5% under the measured ones (in Carrier and Wei, arXiv:cond-mat/0403409), while its gaps are usually too narrow, and its spin splittings have had only one test against measurement (Sakano et al., arXiv:1205.3005)."}, "notes": ["The bands, and so the gap, were made self-consistent with spin–orbit coupling, with no atom moved.", "Coordinates of k are in the reciprocal axes of the conventional cell.", "The remaining notes are on the crystal's structure and ground state.", "Without spin–orbit coupling, a narrow gap in r²SCAN+rVV10 of a compound of Sb, Te, Hg or Tl can be too wide as well as too narrow.", "With spin–orbit coupling a gap in r²SCAN+rVV10 is usually too narrow, so it needn't be nearer the real one than the gap without."], "caution": "The crystal's structure or ground state is in some doubt; see the notes after the results.", "structure": {"cell": {"a": 17.36, "b": 7.34, "c": 6.999}, "sites": [["Ba", "2a", 0, 0.1164, 0], ["In", "4b", 0.1216, 0.6575, 0.3063], ["In", "4b", 0.25, 0.8256, 0.8152], ["Te", "2a", 0, 0.8678, 0.447], ["Te", "4b", 0.1064, 0.6917, 0.9112], ["Te", "4b", 0.1067, 0.2989, 0.4261], ["Te", "4b", 0.2322, 0.1991, 0.9113]], "relaxed_in": "r²SCAN+rVV10", "starting_structure": "a calculated one from the Alexandria database"}, "values": {"r²SCAN_gap_without_the_coupling_eV": 1.22, "r²SCAN_gap_with_the_coupling_eV": 1.06, "valence_top_at": "Γ", "conduction_bottom_at": "near k = (0, 0.06, 0)", "valence_spin_splitting_meV": 0, "valence_spin_splitting_coefficient_α_eV_Å": 0.1, "conduction_spin_splitting_meV": 23, "conduction_spin_splitting_coefficient_α_eV_Å": 0.28}, "ground_state": {"method": "r²SCAN+rVV10", "program": "dft", "energy_above_hull_meV_per_atom": 45, "magnetic_order": "none"}, "notes_on_the_results": {"notes": ["Without the coupling, neither edge is a threefold level that lies clear of the other bands, so no split-off energy is given.", "Spins at the valence edge: the band's two branches lie within 1 meV of each other. Near Γ they part by 2αk, with a linear coefficient α of 0.10 eV Å along [0 1 0], 0.08 along [1 0 0], and next to nothing at right angles to both. The spins turn the opposite way to k as k goes round the point, in Dresselhaus's pattern. Their component along any one axis makes up at most 64% of their squared length, with each direction of k weighted by its splitting squared. But the spin–orbit field that splits the branches keeps less to one axis than the spins do, since they follow it more fully along some axes than along others. The field's share, which is the largest α² over the sum of α² along α's three principal axes, is 60%, and counts as the overall share. Rashba's pattern makes up 2% of the spins' squared length, with the same weights.", "Spins at the conduction edge: the band's two branches lie 23 meV apart. The edge lies 0.054 Å⁻¹ from Γ, where time reversal makes them meet, and 9.1 meV lower than the band there. Near Γ they part by 2αk, with a linear coefficient α of 0.28 eV Å along [0 1 0], 0.21 along [1 0 0], and next to nothing at right angles to both. The spins turn the opposite way to k as k goes round the point, in Dresselhaus's pattern. Their component along any one axis makes up at most 65% of their squared length, with each direction of k weighted by its splitting squared. Rashba's pattern makes up 2% of the spins' squared length, with the same weights.", "The remaining notes are on the crystal's structure and ground state.", "The ground state's band edges weren't searched for again with spin–orbit coupling, so its gap with that may be too wide."]}, "run_times": {"this_property": ["r²SCAN single point, 2 runs (24 atoms): 24 s (12 k-points) and 62 s (48 k-points) on 4 vCPUs.", "r²SCAN single point with band energies, 2 runs (24 atoms, 12 k-points): 96 s (bands at 33 k-points) and 1.8 min (bands at 14 k-points) on 4 vCPUs.", "r²SCAN single point with band energies (24 atoms, 12 k-points, bands at 8 k-points): 21 s on 16 vCPUs (AMD EPYC).", "r²SCAN+SOC single point with band energies (24 atoms, 12 k-points, with a search for the band edges over many further k-points): 6.1 min on 16 vCPUs (AMD EPYC).", "Together these used 2.0 vCPU-hours."]}}